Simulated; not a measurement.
{"formula": "Pt2Ge", "space_group": "P-62m", "property": "relaxed structure and ground state", "method": {"name": "rVV10", "program": "VASP 6.6.1", "in_general": "The crystal is relaxed with density functional theory in VASP, a plane-wave PAW code, using rVV10, a nonlocal van der Waals functional, with spin. DFT starts from a learned potential's guess (PET-MAD or PET-OMat) where that lies near the starting structure, and from the starting structure too where the guess goes far. A few collinear magnetic orders are tried wherever a moment survives, and the relaxation keeps the starting symmetry unless such an order lowers it. All this is at 0 K, for perfectly ordered crystals, without zero-point energy, spin–orbit coupling or a Hubbard U. VASP gives the energies, forces and stresses, and our own optimiser moves the atoms and the cell, with the stress corrected for the finite cutoff."}, "values": {"volume_Å3_per_atom": 16.43, "density_g_per_cm3": 15.59, "formation_energy_eV_per_atom": -0.282, "band_gap_eV": 0.0, "magnetic_order": "none"}, "structure": {"cell": {"a": 6.907, "c": 3.578}, "sites": [["Pt", "3f", 0.3759, 0, 0], ["Pt", "3g", 0.7138, 0, 0.5], ["Ge", "1a", 0, 0, 0], ["Ge", "2d", "1/3", "2/3", 0.5]], "relaxed_in": "rVV10", "starting_structure": "a calculated one from the Materials Project", "before_relaxation": {"space_group": "P-62m", "cell": {"a": 6.744, "c": 3.541}, "sites": [["Pt", "3f", 0.3782, 0, 0], ["Pt", "3g", 0.7169, 0, 0.5], ["Ge", "1a", 0, 0, 0], ["Ge", "2d", "1/3", "2/3", 0.5]]}}, "notes_on_the_results": {"notes": ["Relaxed Pt₂Ge: space group P-62m, 9 atoms in the primitive cell, 16.43 Å³ per atom, 15.59 g/cm³", "Neighbours: Pt1 has 5 Ge (1 at 2.60 and 4 at 2.81 Å) and 6 Pt (2 at 2.94 and 4 at 2.95 Å). Pt2 has 4 Ge (2 at 2.48 and 2 at 2.67 Å) and 6 Pt (2 at 2.94 and 4 at 2.95 Å). Ge1 has 9 Pt (3 at 2.60 and 6 at 2.67 Å) [tricapped trigonal prism]. Ge2 has 9 Pt (3 at 2.48 and 6 at 2.81 Å). The shortest Ge–Ge distance is 3.58 Å.", "Formation energy: −0.282 eV per atom, from fcc Pt (space group Fm-3m) and Ge (space group Fd-3m).", "Magnetism: no moments. No lower state came from starting with parallel spins.", "Band gap (rVV10): none, so it is a metal. Its electrons could fill whole bands, but these overlap the next by at least 1.26 eV. The density of states at the Fermi level, averaged over about 0.1 eV, is 0.22 per eV per atom."]}, "run_times": {"this_calculation": ["VASP, rVV10 single point, 4 runs (9 atoms): from 49 s (225 k-points, light settings) to 2.2 min (396 k-points) on 16 vCPUs, summing to 5.4 min.", "The learned potential PET-OMat, finite-difference Hessian to precondition DFT's relaxation (9 atoms): 11 s on 4 vCPUs (AMD EPYC).", "VASP, rVV10 relaxation (9 atoms, 200 k-points, 4 steps): 4.8 min on 16 vCPUs (Intel Xeon).", "VASP, rVV10 single point with band energies (9 atoms, 396 k-points, bands at 98 k-points): 2.7 min on 16 vCPUs (AMD EPYC).", "Together these used 3.4 vCPU-hours."]}}